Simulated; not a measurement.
{"series": "on bare Ir(111): a precursor of Si dissociates at its bond to H", "what_changes": "the rest of the precursor", "about": "These values are gathered from the members' own records, and the series may have further members that aren't given here. A pair of members is compared in the methods that have both. The methods disagree on it if two put it in opposite orders, each by more than any stated margin, and it's otherwise too close to tell if one is within that margin. Signs are counted likewise. A percentage is null where the mean size is within the margin. Agreement between methods doesn't show that they're right.", "quantities": [{"quantity": "the largest rise on the whole way from the reactants to the products, any desorption included, in eV", "methods_and_checks": ["Plane-wave PAW DFT on slabs in the DFT code, with no zero-point terms. A learned potential proposed the structures, r²SCAN+rVV10 converged them, and any other method is a single point on those. This sort of step missed our check against measurements. Against 10 barriers from the gas to the dissociation of H₂, CH₄ and NH₃ on elemental metals, derived from experiments, r²SCAN+rVV10 was off by 0.34 eV on average (55% of their mean size), and too low in 9. Of 24 differences over 0.3 eV between those cases, r²SCAN+rVV10 had the right sign in 24, and was off by 0.26 eV (35%) on average. Most of the references are for a rigid face, where ours relaxes. That of H₂ on Ru is on the way in from the gas, where ours is a later saddle. No precursor was checked. RPBE has no dispersion term, so can put a state that dispersion binds, as it does a large adsorbed molecule, far too high. The methods' agreement is therefore also counted without it."], "members": [{"member": "SiHMe₃", "note": "No saddle was found.", "r²SCAN+rVV10": 0.0}, {"member": "SiH₄", "note": "No saddle was found. Its own record lists a doubt.", "r²SCAN+rVV10": 0.0}]}]}